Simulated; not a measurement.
{"formula": "CsKEu2I6", "space_group": "Amm2", "property": "magnetic ground state among collinear orders", "method": {"name": "r²SCAN+rVV10", "program": "dft", "known_error": "On compounds whose moments are Eu's in our tests, it told rightly whether a magnet has a net moment or is an antiferromagnet in 40 of 65, gave a net moment to 25 of the 51 antiferromagnets, and gave moments to all 6 that have no magnetic order. Its competing phases and elements may have used any of our builds. Put on one zero, their energies agreed within 0.13 meV per atom in nine of ten, but about one magnetic run in fifty ended in another state."}, "notes": ["The moments are spins alone, and a site's is that within a sphere whose radius is about 0.4 of its atom's shortest bond.", "The values with spin–orbit coupling rest on a further run, with no atom moved and the spins started along c. All the others leave it out.", "r²SCAN can make the volume of a compound of divalent Eu 5% too small.", "r²SCAN puts europium's filled 4f states too high, so the real gap may be much wider than r²SCAN's.", "With spin–orbit coupling a gap in r²SCAN+rVV10 is usually too narrow, so it needn't be nearer the real one than the gap without."], "caution": "Some of these results are doubtful; see the notes after them.", "values": {"magnetic_order": "ferromagnetic", "kind_of_order_is_decided_in_this_method": false, "net_moment_μB_per_formula_unit": 14.0, "magnetisation_T": 0.34, "site_moments_μB": {"Eu": 6.92}, "with_spin_orbit": {"sizes_of_spin_moments_μB": {"Eu": 6.9}, "net_spin_moment_μB_per_formula_unit": 13.96}, "without_it_on_the_same_k_points": {"sizes_of_spin_moments_μB": {"Eu": 6.92}, "net_spin_moment_μB_per_formula_unit": 14.0}, "list_of_orders": [{"order": "spins opposed in none of the Eu–Eu pairs at 6.03 Å, none at 6.10 Å, none at 6.14 Å and all at 6.38 Å", "energy_meV_per_magnetic_atom": -0.3}, {"order": "spins opposed in none of the Eu–Eu pairs at 6.03 Å, half at 6.10 Å, all at 6.14 Å and all at 6.38 Å", "energy_meV_per_magnetic_atom": -0.1}, {"order": "spins opposed in all of the Eu–Eu pairs at 6.03 Å, none at 6.10 Å, all at 6.14 Å and all at 6.38 Å", "energy_meV_per_magnetic_atom": -0.1}, {"order": "spins opposed in all of the Eu–Eu pairs at 6.03 Å, half at 6.10 Å, none at 6.14 Å and all at 6.38 Å", "energy_meV_per_magnetic_atom": 0.0}, {"order": "parallel spins", "energy_meV_per_magnetic_atom": 0}, {"order": "spins opposed in all of the Eu–Eu pairs at 6.03 Å, all at 6.10 Å, all at 6.14 Å and all at 6.38 Å", "energy_meV_per_magnetic_atom": 0.2}]}, "structure": {"cell": {"a": 6.379, "b": 12.17, "c": 12.205}, "sites": [["Cs", "2a", 0, 0, 0], ["K", "2a", 0, 0, 0.4458], ["Eu", "4e", 0.5, 0.2478, 0.7468], ["I", "2b", 0.5, 0, 0.1777], ["I", "2b", 0.5, 0, 0.8257], ["I", "4d", 0, 0.238, 0.2546], ["I", "4e", 0.5, 0.1701, 0.4971]], "relaxed_in": "r²SCAN+rVV10", "starting_structure": "a calculated one, made by putting other elements into a structure from the Materials Project or the Crystallography Open Database and relaxing it with the learned potential PET-OMat"}, "ground_state": {"method": "r²SCAN+rVV10", "program": "dft", "energy_above_hull_meV_per_atom": 53}, "notes_on_the_results": {"notes": ["By their coarse meshes of k-points, the list's energies can be several meV off.", "The lowest orders that were compared lie within 1 meV per magnetic atom of each other, so in this method the crystal would order only below about 10 K, if at all, unless other pairs of spins couple more strongly.", "The magnetic order is undecided, since the lowest states are too close to rank with confidence. One of them has opposed spins and no net moment, and the values are for another. The pairs that I bridges at over 140° are Eu–I–Eu at 6.03 to 6.38 Å (145 to 173°).", "No state is clearly lower than this one, of those found from 12 collinear starts. The list's distances and energies, per Eu, are from rougher runs with fewer k-points, on the structure relaxed from parallel spins. With the full k-points, and relaxed only where that promised a gain, the best other state lies 0.3 meV per Eu lower. That is so slight that parallel spins are shown by convention. The gap depends on the order: in r²SCAN+rVV10 and on the same k-points, another state, with opposed spins and no net moment, has a gap that is 0.20 eV wider. In the rougher runs, an opposed order at +0.2 meV per Eu has a gap in r²SCAN+rVV10 that is 0.27 eV wider than parallel spins'. The list leaves out further states, from 0.0 up."]}}